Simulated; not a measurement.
{"material": "amorphous Si₇₈H₁₆N₆ at 2.285 g/cm³", "nominal_atomic_percent": {"H": 16.0, "N": 6.0, "Si": 78.0}, "how_its_cells_were_made": "Learned potentials (NEPs) cooled 6 melts of about 114 atoms (starting temperature 2100 to 2400 K) at 4.5 to 75 K/ps, at the stated density. Of several coolings of each, the amorphous one of lowest energy was annealed by the learned potential PET-MAD. The amorphous ones were 5 from NEP89 and 1 from the NEP fitted to PBEsol. VASP, in r²SCAN+rVV10 without spin, then relaxed each glass's atoms at 0 K. Springs hindered gas molecules from forming while it was hot. The density is an input. So fast a quench leaves far more dangling bonds than a real film has, and the composition may really crystallise or unmix.", "cell": "Number 5 of 6. One cell's values scatter about the glass's.", "atoms_in_the_cell": {"H": 17, "N": 7, "Si": 86}, "structure": {"method": "A learned potential's quench, last relaxed in r²SCAN+rVV10 by our DFT code.", "cubic_cell_side_angstrom": 12.252, "positions_angstrom": {"H": [[3.06, 10.61, 3.72], [1.09, 2.32, 0.91], [1.62, 9.61, 10.36], [11.91, 12.08, 11.08], [0.36, 9.87, 12.05], [11.43, 10.11, 3.03], [3.2, 0.5, 1.9], [0.41, 7.55, 1.15], [4.26, 2.85, 1.45], [2.89, 8.31, 4.66], [1.86, 7.67, 0.51], [11.9, 0.5, 2.21], [1.34, 9.35, 5.54], [11.37, 1.52, 0.47], [1.35, 11.96, 0.72], [2.42, 1.42, 11.7], [2.1, 9.84, 1.6]], "N": [[6.33, 2.11, 2.84], [3.69, 0.73, 2.75], [10.56, 0.11, 6.49], [11.77, 7.99, 1.36], [11.25, 7.94, 10.91], [3.25, 11.33, 11.19], [0.52, 12.16, 10.55]], "Si": [[0.73, 3.98, 3.47], [10.58, 2.55, 11.97], [7.74, 8.72, 0.6], [6.11, 5.42, 8.53], [4.82, 12.02, 11.52], [9.83, 5.64, 1.92], [5.84, 7.65, 8.96], [4.67, 7.9, 0.88], [5.04, 1.63, 10.12], [0.92, 3.98, 7.06], [8.32, 10.16, 10.14], [11.1, 3.11, 6.43], [3.08, 9.87, 10.19], [6.92, 4.49, 10.46], [2.22, 7.5, 8.93], [11.09, 7.31, 2.82], [9.41, 10.24, 0.0], [8.22, 12.0, 1.01], [10.69, 8.28, 9.29], [4.46, 8.16, 7.12], [11.76, 6.24, 10.96], [4.39, 1.01, 7.98], [5.66, 11.41, 7.4], [8.4, 1.46, 8.27], [11.05, 0.75, 3.41], [3.41, 11.99, 4.15], [8.27, 6.47, 0.41], [11.29, 2.8, 9.78], [2.59, 8.44, 1.58], [2.33, 12.16, 7.66], [11.44, 10.15, 8.04], [10.75, 1.3, 7.86], [5.59, 11.9, 5.09], [9.41, 6.63, 5.89], [8.85, 0.1, 3.25], [4.49, 5.62, 1.24], [1.15, 3.78, 1.17], [7.09, 1.34, 4.25], [7.3, 2.5, 6.42], [1.24, 3.64, 9.4], [7.86, 11.46, 8.24], [8.67, 5.99, 10.42], [1.67, 5.8, 10.4], [6.54, 4.86, 0.53], [6.26, 6.84, 3.88], [10.52, 5.0, 9.49], [7.31, 2.24, 10.19], [0.13, 7.77, 7.83], [12.17, 9.71, 5.81], [3.46, 3.38, 10.19], [7.39, 3.02, 1.76], [0.27, 12.14, 8.83], [5.95, 11.26, 1.1], [9.49, 10.93, 6.68], [4.59, 2.2, 2.76], [10.71, 9.24, 4.03], [8.78, 10.42, 4.5], [11.33, 4.67, 0.45], [6.32, 8.21, 5.78], [7.68, 4.79, 6.85], [8.26, 7.99, 9.18], [4.07, 3.53, 4.61], [6.34, 10.0, 11.33], [8.4, 8.44, 6.87], [10.95, 2.98, 4.06], [8.99, 3.94, 3.21], [6.51, 9.95, 4.3], [3.68, 10.2, 7.92], [6.28, 8.73, 2.36], [1.87, 0.03, 11.62], [11.85, 12.04, 5.34], [0.88, 6.2, 6.32], [4.98, 2.86, 6.69], [1.94, 2.99, 5.22], [4.27, 5.66, 3.59], [2.58, 7.3, 3.62], [7.92, 5.44, 4.58], [0.56, 6.24, 4.02], [4.09, 4.48, 8.12], [2.89, 4.72, 12.08], [4.72, 8.38, 10.86], [8.37, 1.81, 12.23], [3.09, 6.3, 7.08], [10.02, 4.94, 7.27], [11.43, 9.02, 0.02], [1.75, 0.67, 5.54]]}}, "density": {"method": "It's an input.", "g_per_cm3": 2.29}, "pressure": {"method": "The static pressure at that density, in r²SCAN+rVV10 by our DFT code.", "known_error": "It was within 1.5 GPa of VASP's in 19 films. It depends on the quench, and isn't a prediction of a deposited film's stress.", "gpa": 2.6}, "thermal_conductivity": {"method": "Calculated by the harmonic theory of Allen and Feldman, in r²SCAN+rVV10 without spin, by our plane-wave PAW DFT code. That relaxed the cell's atoms again at its volume, to 0.003 eV/Å, and found its force constants by perturbation theory, at 500 eV and the k-point (¼, ¼, ¼). They were interpolated to 4×4×4 wavevectors. The long-ranged forces of the Born charges are left out in this cell, where the filled and empty levels at that k-point, which may be a defect's, lie within 0.5 eV, and the levels there are smeared by 0.05 eV. A mode's diffusivity sums its couplings to the others by the heat flux, and we gave that sum's delta function a Gaussian's standard deviation of 1.2 meV, which is four spacings of the lower half of the modes. The modes have Bose–Einstein statistics, and the structure is frozen at every temperature. Anharmonicity, the long free paths of sound waves, any electrons' heat and a film's interfaces are left out.", "known_error": "It failed its check, and can read far too low. For 17 films of silicon nitride, silicon and carbon at room temperature, it gave a median 0.7 of the measured value, and 0.4 to 1.0 for eight in ten. It told them apart no better than one constant does. Hydrogenated silicon came out at a third of the measured value, and a bulk diamond-like carbon at under a tenth. Three carbon films read 0.8 to 1.5 at room temperature, and 0.4 to 0.9 at 100 K.", "at_300_k_w_per_m_k": 0.626, "along_x_y_and_z_at_300_k_w_per_m_k": [0.625, 0.584, 0.67], "by_temperature_w_per_m_k": {"100 K": 0.372, "150 K": 0.488, "200 K": 0.557, "250 K": 0.6, "300 K": 0.626, "400 K": 0.657, "500 K": 0.672, "600 K": 0.681}}, "run_times": ["r²SCAN+rVV10 relaxation, perturbation theory and Allen–Feldman sums in our DFT code (110 atoms): 1,622 s on 16 vCPUs (AMD EPYC)."]}